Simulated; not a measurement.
{"formula": "Zr2NiGa3", "space_group": "Cm", "property": "plasma frequency and Fermi velocity", "method": {"name": "r²SCAN", "program": "The DFT code and BoltzTraP2 26.3.1", "known_error": "In our tests on 28 metals, its plasma frequencies missed the measured ones by 13% in the median and were mostly too high, most of all in the magnets Fe and FeSn, at 1.7 and 2.6 times the measured."}, "notes": ["BoltzTraP2 interpolated the bands from 621 irreducible k-points. The sums over the Fermi surface are at 300 K, without spin–orbit coupling. The plasma frequency is Drude's, unscreened. All electrons are taken to have one mean free path λ, which isn't calculated. Correlations that make electrons heavier are left out."], "structure": {"cell": {"a": 9.796, "b": 4.132, "c": 6.56, "beta": 131.51}, "sites": [["Zr", "2a", 0, 0, 0], ["Zr", "2a", 0.0811, 0, 0.5786], ["Ni", "2a", 0.3699, 0, 0.5546], ["Ga", "2a", 0.3758, 0, 0.1747], ["Ga", "2a", 0.6835, 0, 0.9547], ["Ga", "2a", 0.7154, 0, 0.4199]], "relaxed_in": "r²SCAN", "starting_structure": "a calculated one from the Materials Project"}, "values": {"plasma_frequency_eV": 3.29, "rms_fermi_velocity_1e5_m_per_s": 3.9, "resistivity_times_mean_free_path_1e-16_ohm_m2": 18.3, "lowest_plasma_frequency_eV": 2.92, "highest_plasma_frequency_eV": 3.86, "resistivity_times_mean_free_path_along_best_axis_1e-16_ohm_m2": 13.6, "resistivity_times_mean_free_path_along_worst_axis_1e-16_ohm_m2": 22.5}, "ground_state": {"method": "r²SCAN", "program": "dft", "energy_above_hull_meV_per_atom": 20, "magnetic_order": "none"}, "notes_on_the_results": {"notes": ["The plasma frequency is 3.86 eV at 13° from the normal to the bc plane, 2.99 along b and 2.92 at 13° from c, with a root mean square of 3.29. On their own k-mesh, these sums have 0.45 states per eV and atom at the Fermi level.", "The resistivity times λ is 13.6 × 10⁻¹⁶ Ω m² at 16° from the normal to the bc plane, 21.6 at 16° from c and 22.5 along b, with a harmonic mean of 18.3."]}, "run_times": {"this_property": ["r²SCAN single point with band energies (6 atoms, 480 k-points, bands at 216 k-points): 36 s on 4 vCPUs (AMD EPYC).", "r²SCAN single point with band energies, 2 runs (6 atoms, 480 k-points): 16 s (bands at 621 k-points) and 19 s (bands at 320 k-points) on 16 vCPUs (AMD EPYC).", "BoltzTraP2, band interpolation and Boltzmann transport, 2 runs (6 atoms, 5 bands): 5 s (216 irreducible k-points) and 5 s (621 irreducible k-points) on 4 vCPUs (AMD EPYC).", "Together these used 12 vCPU-minutes."]}}